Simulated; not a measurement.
{"formula": "CaNi7O12", "space_group": "Im-3", "property": "phonon spectrum", "method": {"name": "harmonic phonons by finite displacements in r²SCAN+U", "program": "Our DFT code for the forces and phonopy 4.13 for the interpolation, with our own scripts for the force constants and sums", "known_error": "In our tests of r²SCAN, 11 of 136 crystals with a measured structure had an imaginary mode, and in 7 crystals whose lowest mode was at 20i to 73i cm⁻¹, VASP's lay within 9 cm⁻¹ of it."}, "notes": ["The force constants are from frozen waves at 3 distinct wavevectors, on a superlattice that is at least 12 Å across.", "The electrons are smeared by 0.15 eV, which weakens any anomaly that comes from the Fermi surface.", "The zone's boundary is listed only where a wave doubles the cell.", "r²SCAN can invent an imaginary mode in a magnetic metal: in our test it gave a stable ferromagnet (hcp Co) a large one, in two programs.", "The k-points can move a metal's low modes far: in our tests a denser mesh raised one by half in one metal, and made a large imaginary one real in another.", "The spectrum is that of this magnetic state, and weak moments that the real metal lacks could hide an instability.", "The dispersion's lines are in the reciprocal axes of the conventional cell, and run from Γ up to the wave that doubles the primitive cell. A point with * is interpolated, which is least sure for the lowest branches, and can make a real mode imaginary. A mode with * that lies below the lowest calculated one may be the interpolation's own error.", "A negative frequency is an imaginary one.", "The remaining notes are on the crystal's structure and ground state.", "r²SCAN+U can choose the wrong magnetic order, or give one to a crystal that really has none."], "caution": "Some of these results are doubtful; see the notes after them.", "values": {"has_imaginary_modes": true, "most_imaginary_frequency_cm-1": -90, "most_imaginary_at": "N", "highest_frequency_cm-1": 660, "optical_frequencies_at_gamma_cm-1": [-29, -29, -29, 145, 145, 145, 181, 181, 181, 186, 186, 186, 236, 242, 242, 277, 277, 277, 302, 302, 306, 306, 306, 318, 318, 318, 381, 381, 381, 401, 401, 401, 409, 410, 410, 410, 451, 451, 451, 544, 561, 561, 561, 606, 606, 607, 618, 618, 619, 619, 619, 643, 643, 643, 660, 660, 660], "frequencies_at_zone_boundary_cm-1": {"N": [-90, 62, 81, 113, 119, 120, 136, 149, 163, 172, 175, 182, 183, 192, 200, 236, 244, 247, 258, 261, 262, 270, 275, 277, 295, 303, 317, 334, 346, 350, 351, 356, 364, 370, 373, 407, 420, 473, 505, 508, 512, 514, 543, 544, 544, 561, 578, 582, 582, 587, 592, 608, 615, 623, 623, 635, 638, 638, 642, 647], "H": [-85, -85, -85, 147, 147, 147, 169, 169, 169, 185, 185, 185, 197, 197, 197, 217, 217, 217, 246, 246, 246, 292, 292, 292, 296, 314, 314, 342, 342, 342, 357, 357, 374, 374, 374, 403, 410, 487, 487, 495, 495, 495, 579, 579, 579, 583, 583, 583, 600, 600, 600, 612, 612, 612, 620, 629, 629, 631, 631, 631]}, "dispersion_cm-1": {"(ζ, 0, 0)": {"ζ = 0": [-30, -30, -30, 0, 0, 0, 145, 145, 145, 181, 181, 181, 186, 186, 186, 236, 242, 242, 277, 277, 277, 302, 302, 306, 306, 306, 318, 318, 318, 381, 381, 381, 401, 401, 401, 409, 410, 410, 410, 451, 451, 451, 544, 561, 561, 561, 606, 606, 607, 618, 618, 619, 619, 619, 643, 643, 643, 660, 660, 660], "ζ = 1/2*": [-93, -68, 68, 97, 113, 142, 152, 156, 159, 174, 176, 183, 185, 187, 189, 225, 235, 240, 241, 263, 281, 281, 284, 289, 304, 317, 326, 334, 340, 342, 352, 360, 371, 384, 385, 407, 408, 457, 460, 472, 509, 515, 542, 556, 572, 572, 575, 582, 598, 603, 610, 611, 612, 620, 627, 637, 639, 641, 643, 648], "ζ = 7/12*": [-95, -74, 79, 91, 127, 145, 157, 161, 161, 171, 177, 185, 186, 189, 191, 222, 227, 235, 241, 262, 272, 274, 291, 296, 312, 316, 325, 335, 336, 341, 341, 362, 365, 381, 383, 406, 409, 465, 469, 477, 526, 527, 534, 543, 575, 577, 579, 585, 594, 598, 610, 610, 612, 622, 622, 632, 638, 638, 641, 645], "ζ = 1": [-85, -85, -85, 147, 147, 147, 169, 169, 169, 185, 185, 185, 197, 197, 197, 217, 217, 217, 246, 246, 246, 292, 292, 292, 296, 314, 314, 342, 342, 342, 357, 357, 374, 374, 374, 403, 410, 487, 487, 495, 495, 495, 579, 579, 579, 583, 583, 583, 600, 600, 600, 612, 612, 612, 620, 629, 629, 631, 631, 631]}, "(ζ, ζ, 0)": {"ζ = 0": [-30, -30, -30, 0, 0, 0, 145, 145, 145, 181, 181, 181, 186, 186, 186, 236, 242, 242, 277, 277, 277, 302, 302, 306, 306, 306, 318, 318, 318, 381, 381, 381, 401, 401, 401, 409, 410, 410, 410, 451, 451, 451, 544, 561, 561, 561, 606, 606, 607, 618, 618, 619, 619, 619, 643, 643, 643, 660, 660, 660], "ζ = 1/4*": [-75, -17, 35, 63, 84, 120, 146, 149, 151, 176, 178, 182, 182, 184, 187, 238, 247, 250, 263, 270, 272, 278, 287, 290, 298, 307, 317, 324, 333, 359, 365, 369, 383, 387, 389, 410, 418, 439, 453, 470, 474, 475, 553, 568, 570, 571, 589, 591, 597, 601, 604, 612, 616, 620, 635, 638, 641, 649, 650, 652], "ζ = 1/2": [-90, 62, 81, 113, 119, 120, 136, 149, 163, 172, 175, 182, 183, 192, 200, 236, 244, 247, 258, 261, 262, 270, 275, 277, 295, 303, 317, 334, 346, 350, 351, 356, 364, 370, 373, 407, 420, 473, 505, 508, 512, 514, 543, 544, 544, 561, 578, 582, 582, 587, 592, 608, 615, 623, 623, 635, 638, 638, 642, 647]}, "(ζ, ζ, ζ)": {"ζ = 0": [-30, -30, -30, 0, 0, 0, 145, 145, 145, 181, 181, 181, 186, 186, 186, 236, 242, 242, 277, 277, 277, 302, 302, 306, 306, 306, 318, 318, 318, 381, 381, 381, 401, 401, 401, 409, 410, 410, 410, 451, 451, 451, 544, 561, 561, 561, 606, 606, 607, 618, 618, 619, 619, 619, 643, 643, 643, 660, 660, 660], "ζ = 1/2*": [51, 51, 51, 107, 107, 154, 154, 154, 160, 160, 160, 195, 195, 195, 199, 226, 256, 256, 256, 257, 257, 263, 263, 263, 301, 301, 301, 345, 345, 345, 352, 352, 352, 364, 364, 394, 492, 510, 510, 510, 513, 513, 542, 542, 542, 557, 557, 557, 577, 577, 577, 612, 612, 612, 617, 634, 634, 634, 643, 643], "ζ = 1": [-85, -85, -85, 147, 147, 147, 169, 169, 169, 185, 185, 185, 197, 197, 197, 217, 217, 217, 246, 246, 246, 292, 292, 292, 296, 314, 314, 342, 342, 342, 357, 357, 374, 374, 374, 403, 410, 487, 487, 495, 495, 495, 579, 579, 579, 583, 583, 583, 600, 600, 600, 612, 612, 612, 620, 629, 629, 631, 631, 631]}}, "density_of_states": {"bin_width_cm-1": 40, "percent_of_modes": [1, 2, 2, 6, 11, 3, 9, 8, 8, 6, 3, 3, 5, 3, 11, 12, 4], "percent_imaginary": 2.9}, "mean_frequency_cm-1": null, "zero_point_energy_meV_per_atom": null, "vibrational_entropy_J_per_K_mol_atoms": null, "isochoric_heat_capacity_J_per_K_mol_atoms": null}, "structure": {"cell": {"a": 7.161}, "sites": [["Ca", "2a", 0, 0, 0], ["Ni", "6b", 0, 0.5, 0.5], ["Ni", "8c", 0.25, 0.25, 0.25], ["O", "24g", 0, 0.1789, 0.3116]], "relaxed_in": "r²SCAN+U (U = 2.4 eV on Ni)", "starting_structure": "a calculated one from the Open Quantum Materials Database"}, "ground_state": {"method": "r²SCAN+U", "program": "our DFT code", "energy_above_hull_meV_per_atom": 72, "magnetic_order": "ferromagnetic"}, "notes_on_the_results": {"notes": ["The imaginary modes weren't calculated again with more k-points, although too few can make one where the bands are steep.", "There are imaginary modes at 3 of the 3 wavevectors that were calculated. The lowest calculated mode is 90i cm⁻¹ at N. It has 90% of its kinetic energy on O, and moves the atoms mostly across the wavevector. O moves furthest. So the crystal, as calculated, would distort at 0 K, unless zero-point motion prevents it. Heat can make such a structure stable, which harmonic phonons can't show.", "The sums over the modes don't count as values, since they need every mode to be real. With every imaginary mode, which is 2.9% of all, taken as a real one of the same size, the sums over the zone give a mean frequency of 372 cm⁻¹, a zero-point energy of 69.2 meV per atom, and at 298 K an entropy of 18.2 and a heat capacity of 18.7 J/(K·mol of atoms). The lowest gap in the spectrum runs from 204 to 217 cm⁻¹.", "It's calculated as a metal, without LO–TO splitting, so if the real crystal has a gap, the top of each band of modes may be too low.", "The forces are those of its calculated ferromagnetic order at 0 K.", "The remaining notes are on the crystal's structure and ground state.", "The Ni ions lie on a symmetry axis and, by a rough count from the net moment, may have their d level partly filled, and no run started from a Jahn–Teller distortion that alternates from ion to ion. So r²SCAN+U could have missed a gap that needs such a distortion, or an order of the orbitals or charges.", "The crystal comes out as a metal with its U, which suits insulators: a U favours moments, and an order of charges or orbitals that would open a gap can be missed."]}, "run_times": {"this_property": ["Our DFT code, r²SCAN+U single point (20 atoms, 6×6×6 k-mesh, spin-polarised): 25 s on 4 vCPUs (AMD EPYC).", "Our DFT code, r²SCAN+U single point, 29 runs (spin-polarised): from 42 s (20 atoms, 6×6×6 k-mesh) to 2.9 min (40 atoms, 108 k-points) on 16 vCPUs (AMD EPYC), summing to 58 min.", "phonopy, phonon spectrum and thermal properties from given force constants (20 atoms): 1 s on 4 vCPUs (AMD EPYC).", "phonopy, phonon density of states from given force constants (20 atoms): 1 s on 4 vCPUs (AMD EPYC).", "phonopy, phonon dispersion from given force constants (20 atoms): 1 s on 4 vCPUs (AMD EPYC).", "Together these used 16 vCPU-hours."]}}